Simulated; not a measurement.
{"material": "amorphous Al₀.₇Ta₀.₃O₁.₈ on monolayer MoTe₂", "family": "amorphous insulators on monolayer channels", "design": {"channel": "MoTe2", "host": "Al", "guest": "Ta", "share": 0.3, "nitrogen": 0}, "what": "one periodic stack of amorphous Al₀.₇Ta₀.₃O₁.₈ and monolayer MoTe₂, with two interfaces", "formula": "Al38Mo12Ta16H8O101Te24", "method": "A stack is periodic, with one perfect trigonal prismatic sheet of 12 formula units between the two faces of a film of the insulator. The film was melted and quenched alone by the learned potential PET-MAD, with every mass set to 25 u, and four hydrogens on each face, which extra anions balance (two H₂O in an oxide). Restraints kept it within 21 Å, the anions apart, and each hydrogen on an anion near its face. That potential, with D3's dispersion, laid the sheet on the film and set the stack's height. Then r²SCAN+rVV10 relaxed its atoms for up to about eight steps at Γ, and r²SCAN at one other k-point lined up the sheet and the film's middle by the potentials at their atoms. The insulator's edges are medians over 6 cells of the glass alone, which PET-MAD quenched and r²SCAN relaxed. They are from PBE0 with 1/ε∞ of exact exchange, in one snapshot of PET-MAD's zero-point and 300 K vibrations. The sheet is cut from the 2H crystal, as r²SCAN+rVV10 relaxes that. Its edges are the free sheet's in HSE06, each moved as spin–orbit coupling moves r²SCAN's. The code is our DFT code, but for the crystal, the spin–orbit shifts and the glass's ε∞, which are VASP's.", "check_against_measurements": {"summary": "This method failed its check, against 20 barriers for holes by photoemission on MoS₂ and WS₂ of one or more layers. A change of insulator was 1.31 eV off (root mean square), where 0.5 was allowed and predicting no change gives 1.28. The values were 1.0 eV off, and the worst, one each of TiO₂ and ZnO, 2.5 eV. Three changes of channel on silica were 0.95 eV off, against 0.57. Six conduction edges by internal photoemission were from 0.4 eV too low to 1.4 eV too high. These figures are from before hydrogen was tethered to the anions in the melt. The channel's gap, which the barrier for electrons subtracts, is unchecked, as are the density, the permittivity and the bonds.", "properties": {}}, "caveats": ["The barriers rest on the dipoles of the film's faces, which the potential and the assumed amount of hydrogen set, and the standard errors leave that out. The potential feels no long-range field, and nothing keeps a film unpolarised. So a stack's barriers are for the film's middle, between faces whose own can differ by 2 eV. An insulator that is grown on a sheet may meet it quite differently, and its screening of the sheet's gap isn't included.", "A stack has a gap if r²SCAN gives it over 0.3 eV at its one k-point. The others are averaged in, and the mean is unsound if they are the majority.", "By our own rule, a cell is partly crystallised if its cations' strongest Bragg peak is over half a perfect crystal's. Glassy ones have 0.15 to 0.4 of it, and some lie between.", "The hybrid's gaps of these glasses can miss those of real films by about 2 eV either way. Silica's is 9.9 eV against a measured 8.9 (Afanas'ev and Stesmans, 2000).", "The quick quench leaves defects in some films, such as molecules of water, or silicon with under four anions."], "this_stack": {"electron_barrier_ev": 1.068, "hole_barrier_ev": 4.202, "r2scan_gap_at_one_k_point_ev": 1.508}, "mean_of_all_stacks": {"electron_barrier_ev": 1.264, "hole_barrier_ev": 4.007, "percent_with_a_gap": 100.0}, "partly_crystallised": false, "strongest_bragg_peak_of_the_cations": 0.186, "closest_pair_across_without_hydrogen": {"atoms": "Te–O", "angstrom": 3.1}, "hydrogens_on_no_anion": 0, "oxygens_with_two_or_more_hydrogens": 1, "quench_ps": 13.8, "structure_from_learned_potential": {"lattice_angstrom": [[12.271, 0.0, 0.0], [-6.135, 10.627, 0.0], [0.0, 0.0, 28.637]], "sites_fractional": [["Mo", 0.1641, 0.6628, 0.0611], ["Te", 0.8324, 0.3301, 0.998], ["Te", 0.8322, 0.3311, 0.1243], ["Mo", 0.3304, 0.9959, 0.0612], ["Te", 0.9974, 0.664, 0.9981], ["Te", 0.9976, 0.664, 0.1229], ["Mo", 0.1648, 0.1628, 0.062], ["Te", 0.8267, 0.8285, 0.0013], ["Te", 0.8315, 0.83, 0.1247], ["Mo", 0.3306, 0.4964, 0.0616], ["Te", 0.9978, 0.1628, 0.9994], ["Te", 0.9992, 0.1651, 0.1248], ["Mo", 0.4988, 0.8309, 0.062], ["Te", 0.164, 0.4957, 0.9987], ["Te", 0.1645, 0.4969, 0.1245], ["Mo", 0.4984, 0.3301, 0.0613], ["Te", 0.1645, 0.997, 0.9986], ["Te", 0.1647, 0.9962, 0.1243], ["Mo", 0.6625, 0.661, 0.0631], ["Te", 0.3307, 0.329, 0.9989], ["Te", 0.3319, 0.3304, 0.1242], ["Mo", 0.8311, 0.998, 0.0627], ["Te", 0.4986, 0.6634, 0.9996], ["Te", 0.4957, 0.6624, 0.1249], ["Mo", 0.667, 0.1644, 0.061], ["Te", 0.3321, 0.8299, 0.9987], ["Te", 0.33, 0.8289, 0.1241], ["Mo", 0.831, 0.4958, 0.0611], ["Te", 0.4983, 0.163, 0.9985], ["Te", 0.4991, 0.1626, 0.1227], ["Mo", 0.9981, 0.8312, 0.0614], ["Te", 0.6646, 0.4969, 0.9988], ["Te", 0.6647, 0.4944, 0.1247], ["Mo", 0.9978, 0.3306, 0.0618], ["Te", 0.666, 0.9969, 0.9988], ["Te", 0.6646, 0.9982, 0.1249], ["O", 0.5974, 0.5382, 0.4811], ["Al", 0.5939, 0.5996, 0.7452], ["Al", 0.1796, 0.6256, 0.5969], ["O", 0.5862, 0.6368, 0.3906], ["O", 0.2649, 0.587, 0.3743], ["Al", 0.7385, 0.3714, 0.4252], ["O", 0.0781, 0.9121, 0.4422], ["O", 0.8938, 0.9298, 0.8198], ["O", 0.6865, 0.8128, 0.5737], ["O", 0.8701, 0.0651, 0.8967], ["O", 0.5713, 0.9296, 0.5328], ["O", 0.0823, 0.2158, 0.4643], ["O", 0.8224, 0.7936, 0.3757], ["O", 0.7537, 0.7259, 0.7378], ["O", 0.254, 0.3985, 0.6719], ["O", 0.8909, 0.0005, 0.7289], ["Al", 0.6282, 0.0807, 0.6519], ["Al", 0.9191, 0.0777, 0.4696], ["Al", 0.0933, 0.3353, 0.5788], ["O", 0.8853, 0.0341, 0.6045], ["O", 0.3521, 0.7238, 0.5988], ["O", 0.84, 0.4014, 0.4763], ["O", 0.32, 0.011, 0.3066], ["O", 0.4738, 0.5701, 0.6235], ["O", 0.5084, 0.675, 0.7476], ["O", 0.1073, 0.089, 0.374], ["Al", 0.6432, 0.7003, 0.6233], ["O", 0.6293, 0.9646, 0.4328], ["Ta", 0.4282, 0.168, 0.6446], ["O", 0.0446, 0.8407, 0.345], ["Al", 0.8667, 0.7141, 0.6958], ["Al", 0.7288, 0.9727, 0.5654], ["O", 0.2479, 0.9638, 0.7535], ["O", 0.9777, 0.7575, 0.8349], ["Al", 0.365, 0.8713, 0.6194], ["O", 0.3782, 0.7486, 0.4619], ["O", 0.241, 0.8112, 0.3727], ["O", 0.8689, 0.9744, 0.4216], ["O", 0.1631, 0.7004, 0.8025], ["Ta", 0.0092, 0.68, 0.785], ["Ta", 0.2776, 0.0051, 0.4707], ["O", 0.0238, 0.2485, 0.723], ["Al", 0.2416, 0.2406, 0.3709], ["Al", 0.8693, 0.8694, 0.7625], ["Al", 0.8576, 0.3092, 0.3473], ["O", 0.4008, 0.2226, 0.7956], ["O", 0.0911, 0.0791, 0.6617], ["O", 0.7643, 0.2905, 0.8662], ["Al", 0.4077, 0.4279, 0.6569], ["O", 0.0139, 0.8336, 0.665], ["Ta", 0.5162, 0.4893, 0.4247], ["O", 0.5127, 0.9961, 0.3564], ["O", 0.6176, 0.7932, 0.6638], ["O", 0.1737, 0.878, 0.5114], ["O", 0.0117, 0.5129, 0.212], ["O", 0.8168, 0.0715, 0.5157], ["O", 0.6156, 0.2056, 0.4243], ["Ta", 0.7015, 0.8297, 0.4], ["Al", 0.5267, 0.0466, 0.5397], ["O", 0.426, 0.0221, 0.4917], ["O", 0.6698, 0.3283, 0.7517], ["Ta", 0.2869, 0.5855, 0.4373], ["Al", 0.8041, 0.5962, 0.5994], ["O", 0.6126, 0.4015, 0.4176], ["O", 0.1245, 0.2067, 0.5659], ["O", 0.4958, 0.9316, 0.6607], ["O", 0.2704, 0.1427, 0.4934], ["O", 0.0028, 0.0122, 0.5046], ["O", 0.1601, 0.0312, 0.839], ["O", 0.2214, 0.4896, 0.5775], ["Al", 0.6375, 0.0028, 0.3208], ["O", 0.3883, 0.3048, 0.4028], ["Al", 0.4933, 0.2366, 0.3992], ["Al", 0.1095, 0.7438, 0.3391], ["O", 0.1005, 0.6927, 0.7197], ["O", 0.6619, 0.885, 0.3462], ["Al", 0.0161, 0.9091, 0.8524], ["Ta", 0.5259, 0.8123, 0.7127], ["Al", 0.5364, 0.8561, 0.4771], ["O", 0.8671, 0.5841, 0.7224], ["O", 0.7158, 0.0872, 0.6014], ["O", 0.0093, 0.2866, 0.6322], ["O", 0.9415, 0.7109, 0.561], ["Ta", 0.3951, 0.18, 0.2936], ["O", 0.8875, 0.2138, 0.4464], ["O", 0.3743, 0.4991, 0.4473], ["O", 0.4525, 0.2324, 0.2323], ["Al", 0.8653, 0.051, 0.838], ["O", 0.9717, 0.9074, 0.9104], ["Al", 0.997, 0.5704, 0.6803], ["Al", 0.2197, 0.6751, 0.749], ["O", 0.357, 0.0665, 0.4058], ["Ta", 0.6434, 0.6824, 0.5213], ["O", 0.6721, 0.6009, 0.5717], ["O", 0.5198, 0.2423, 0.3375], ["O", 0.8201, 0.7832, 0.5006], ["Al", 0.7945, 0.073, 0.7409], ["O", 0.2923, 0.2398, 0.3128], ["O", 0.0783, 0.5887, 0.5475], ["Al", 0.8629, 0.1486, 0.6335], ["O", 0.1496, 0.4561, 0.2867], ["O", 0.3596, 0.7728, 0.7231], ["Ta", 0.9983, 0.9218, 0.388], ["O", 0.2752, 0.0075, 0.6571], ["O", 0.7973, 0.4761, 0.562], ["O", 0.9083, 0.5088, 0.7989], ["Ta", 0.8277, 0.2411, 0.5054], ["O", 0.5125, 0.4617, 0.7058], ["Ta", 0.1495, 0.9634, 0.7046], ["Ta", 0.1117, 0.4074, 0.6925], ["Al", 0.046, 0.1239, 0.7135], ["O", 0.7721, 0.1261, 0.6854], ["Al", 0.0527, 0.7903, 0.6102], ["O", 0.4737, 0.6382, 0.532], ["O", 0.4102, 0.302, 0.6236], ["Ta", 0.5237, 0.3385, 0.7558], ["Al", 0.253, 0.0849, 0.7913], ["O", 0.8154, 0.4055, 0.3744], ["Al", 0.16, 0.4423, 0.3448], ["O", 0.9623, 0.3207, 0.545], ["Al", 0.056, 0.318, 0.4249], ["O", 0.1936, 0.7831, 0.6128], ["Al", 0.3559, 0.9601, 0.3604], ["O", 0.4271, 0.2158, 0.7052], ["O", 0.9534, 0.6783, 0.4772], ["Al", 0.6311, 0.0839, 0.4003], ["O", 0.6664, 0.1869, 0.5261], ["O", 0.6229, 0.0173, 0.2627], ["O", 0.9339, 0.4174, 0.7071], ["O", 0.761, 0.6691, 0.6474], ["O", 0.5852, 0.4919, 0.7876], ["O", 0.7461, 0.1434, 0.3534], ["O", 0.0057, 0.3544, 0.3705], ["Al", 0.0403, 0.4972, 0.2706], ["O", 0.9399, 0.6197, 0.634], ["O", 0.4323, 0.0234, 0.5896], ["Al", 0.8314, 0.4331, 0.7467], ["O", 0.1125, 0.5416, 0.6498], ["O", 0.9886, 0.833, 0.7467], ["O", 0.6254, 0.779, 0.4645], ["O", 0.0557, 0.9302, 0.5779], ["O", 0.1542, 0.0994, 0.7451], ["Ta", 0.9922, 0.8437, 0.511], ["O", 0.1837, 0.5185, 0.741], ["Al", 0.1427, 0.1621, 0.5086], ["O", 0.191, 0.3451, 0.3831], ["O", 0.6399, 0.9473, 0.748], ["Al", 0.3843, 0.6029, 0.5825], ["O", 0.1263, 0.4669, 0.4563], ["O", 0.8889, 0.3519, 0.2867], ["O", 0.0526, 0.6217, 0.3031], ["O", 0.8348, 0.1311, 0.7974], ["Ta", 0.9292, 0.5534, 0.5199], ["Al", 0.0383, 0.0549, 0.6023], ["O", 0.5936, 0.2023, 0.6486], ["H", 0.6514, 0.9836, 0.2385], ["H", 0.0077, 0.5884, 0.2076], ["H", 0.8192, 0.3403, 0.2678], ["H", 0.4807, 0.2042, 0.2056], ["H", 0.898, 0.0104, 0.9104], ["H", 0.9177, 0.8222, 0.9204], ["H", 0.7741, 0.2374, 0.8437], ["H", 0.811, 0.3734, 0.8525]]}, "structure_after_r2scan": {"lattice_angstrom": [[12.271, 0.0, 0.0], [-6.135, 10.627, 0.0], [0.0, 0.0, 28.637]], "sites_fractional": [["Mo", 0.1623, 0.6271, 0.0666], ["Te", 0.815, 0.2937, 0.001], ["Te", 0.8154, 0.2954, 0.1326], ["Mo", 0.2988, 0.9451, 0.0673], ["Te", 0.98, 0.6274, 0.0088], ["Te", 0.9793, 0.6296, 0.1217], ["Mo", 0.1628, 0.1274, 0.067], ["Te", 0.8104, 0.7917, 0.0024], ["Te", 0.8145, 0.7937, 0.1323], ["Mo", 0.2995, 0.4458, 0.0664], ["Te", 0.9807, 0.127, 0.0103], ["Te", 0.9806, 0.1275, 0.1244], ["Mo", 0.4797, 0.8086, 0.0673], ["Te", 0.1474, 0.4605, 0.0011], ["Te", 0.1488, 0.4609, 0.1321], ["Mo", 0.48, 0.3088, 0.0668], ["Te", 0.1503, 0.9623, 0.0011], ["Te", 0.1471, 0.9608, 0.1324], ["Mo", 0.661, 0.6255, 0.0675], ["Te", 0.3136, 0.2931, 0.0011], ["Te", 0.3134, 0.2947, 0.1322], ["Mo", 0.7979, 0.9448, 0.0673], ["Te", 0.4808, 0.6277, 0.0096], ["Te", 0.4798, 0.6265, 0.1246], ["Mo", 0.6646, 0.1275, 0.0668], ["Te", 0.3141, 0.7943, 0.0016], ["Te", 0.312, 0.792, 0.1327], ["Mo", 0.7972, 0.444, 0.0664], ["Te", 0.4815, 0.127, 0.0094], ["Te", 0.4822, 0.1274, 0.1229], ["Mo", 0.9816, 0.812, 0.0659], ["Te", 0.646, 0.4599, 0.0013], ["Te", 0.6467, 0.4592, 0.1326], ["Mo", 0.9815, 0.3101, 0.067], ["Te", 0.6466, 0.9597, 0.0016], ["Te", 0.647, 0.9604, 0.1325], ["O", 0.6036, 0.546, 0.4796], ["Al", 0.5949, 0.6108, 0.7442], ["Al", 0.1792, 0.6301, 0.5985], ["O", 0.5863, 0.6458, 0.3906], ["O", 0.2748, 0.5934, 0.376], ["Al", 0.7417, 0.378, 0.4247], ["O", 0.0766, 0.9163, 0.4422], ["O", 0.8947, 0.9376, 0.82], ["O", 0.6867, 0.8181, 0.5727], ["O", 0.8884, 0.1084, 0.894], ["O", 0.5733, 0.9349, 0.5321], ["O", 0.0852, 0.2213, 0.4645], ["O", 0.8238, 0.8021, 0.374], ["O", 0.7557, 0.7349, 0.7379], ["O", 0.2543, 0.4079, 0.6714], ["O", 0.8915, 0.0059, 0.7269], ["Al", 0.6304, 0.0913, 0.6496], ["Al", 0.9226, 0.0838, 0.4695], ["Al", 0.0943, 0.3402, 0.5794], ["O", 0.8861, 0.0392, 0.603], ["O", 0.3523, 0.7289, 0.5982], ["O", 0.8417, 0.4061, 0.4762], ["O", 0.3229, 0.0121, 0.3064], ["O", 0.4753, 0.5782, 0.6223], ["O", 0.5076, 0.6847, 0.7462], ["O", 0.1105, 0.0933, 0.373], ["Al", 0.6459, 0.7054, 0.6221], ["O", 0.6336, 0.9709, 0.4319], ["Ta", 0.4277, 0.1785, 0.6426], ["O", 0.0468, 0.8396, 0.3472], ["Al", 0.8692, 0.7197, 0.6968], ["Al", 0.7301, 0.9784, 0.5646], ["O", 0.2477, 0.9733, 0.7518], ["O", 0.9933, 0.7814, 0.8339], ["Al", 0.3659, 0.8775, 0.6181], ["O", 0.3831, 0.7548, 0.4622], ["O", 0.2473, 0.8233, 0.3787], ["O", 0.8716, 0.9795, 0.422], ["O", 0.1851, 0.7303, 0.7989], ["Ta", 0.0266, 0.7063, 0.7837], ["Ta", 0.278, 0.0072, 0.4685], ["O", 0.0283, 0.2577, 0.7243], ["Al", 0.2454, 0.2451, 0.3686], ["Al", 0.8719, 0.8782, 0.7627], ["Al", 0.8646, 0.319, 0.3468], ["O", 0.4055, 0.2314, 0.7933], ["O", 0.0908, 0.0857, 0.6607], ["O", 0.7856, 0.3157, 0.8103], ["Al", 0.4064, 0.436, 0.6555], ["O", 0.0146, 0.8403, 0.6641], ["Ta", 0.5198, 0.4958, 0.4233], ["O", 0.5183, 0.004, 0.3562], ["O", 0.6232, 0.8006, 0.6623], ["O", 0.1749, 0.8824, 0.5103], ["O", 0.037, 0.5344, 0.215], ["O", 0.8179, 0.0756, 0.5147], ["O", 0.619, 0.2123, 0.4236], ["Ta", 0.7035, 0.8382, 0.399], ["Al", 0.5264, 0.0505, 0.5378], ["O", 0.4264, 0.0233, 0.4894], ["O", 0.6708, 0.3517, 0.7422], ["Ta", 0.2937, 0.5901, 0.4388], ["Al", 0.8051, 0.5997, 0.6001], ["O", 0.6166, 0.4087, 0.4163], ["O", 0.1267, 0.2118, 0.5657], ["O", 0.501, 0.9413, 0.6575], ["O", 0.2725, 0.1445, 0.4925], ["O", 0.0057, 0.0186, 0.505], ["O", 0.1633, 0.0489, 0.8372], ["O", 0.2215, 0.4947, 0.578], ["Al", 0.6442, 0.0145, 0.3196], ["O", 0.3928, 0.3125, 0.4006], ["Al", 0.4977, 0.2447, 0.3972], ["Al", 0.1165, 0.7469, 0.3444], ["O", 0.1067, 0.7048, 0.7175], ["O", 0.6665, 0.8951, 0.3452], ["Al", 0.023, 0.9269, 0.8543], ["Ta", 0.5261, 0.8182, 0.7088], ["Al", 0.5405, 0.8634, 0.4763], ["O", 0.8765, 0.5961, 0.726], ["O", 0.7192, 0.0961, 0.5997], ["O", 0.0103, 0.2915, 0.6326], ["O", 0.9436, 0.7147, 0.5616], ["Ta", 0.3987, 0.1808, 0.2916], ["O", 0.8908, 0.2194, 0.4462], ["O", 0.3772, 0.4989, 0.4485], ["O", 0.4593, 0.2297, 0.2311], ["Al", 0.871, 0.0606, 0.8383], ["O", 0.9808, 0.9376, 0.9109], ["Al", 0.9899, 0.5732, 0.6845], ["Al", 0.2265, 0.6879, 0.7459], ["O", 0.3615, 0.0769, 0.4045], ["Ta", 0.6441, 0.6867, 0.5206], ["O", 0.6744, 0.607, 0.5715], ["O", 0.5231, 0.2458, 0.3359], ["O", 0.8228, 0.7871, 0.5013], ["Al", 0.7905, 0.0723, 0.7382], ["O", 0.2958, 0.2411, 0.3112], ["O", 0.0803, 0.5939, 0.5484], ["Al", 0.8644, 0.1542, 0.6322], ["O", 0.1615, 0.4602, 0.2877], ["O", 0.3567, 0.7732, 0.7125], ["Ta", 0.9999, 0.9266, 0.3871], ["O", 0.2757, 0.0169, 0.6544], ["O", 0.7991, 0.4803, 0.5623], ["O", 0.9345, 0.5417, 0.802], ["Ta", 0.829, 0.2453, 0.505], ["O", 0.5115, 0.4734, 0.7041], ["Ta", 0.1511, 0.9736, 0.7023], ["Ta", 0.1124, 0.4173, 0.6943], ["Al", 0.0472, 0.1325, 0.7129], ["O", 0.7731, 0.1322, 0.6837], ["Al", 0.0523, 0.7923, 0.6109], ["O", 0.473, 0.6404, 0.5308], ["O", 0.4096, 0.3124, 0.6211], ["Ta", 0.5235, 0.352, 0.753], ["Al", 0.2564, 0.0969, 0.7898], ["O", 0.82, 0.4122, 0.3745], ["Al", 0.1672, 0.4502, 0.3458], ["O", 0.9625, 0.3248, 0.5452], ["Al", 0.0607, 0.3246, 0.4251], ["O", 0.194, 0.7878, 0.6128], ["Al", 0.3616, 0.9687, 0.3605], ["O", 0.423, 0.2254, 0.7027], ["O", 0.9565, 0.683, 0.4781], ["Al", 0.6373, 0.0922, 0.3996], ["O", 0.6662, 0.1905, 0.524], ["O", 0.6409, 0.0434, 0.2624], ["O", 0.9385, 0.4253, 0.7132], ["O", 0.7617, 0.6733, 0.6479], ["O", 0.5822, 0.5026, 0.7864], ["O", 0.7525, 0.1529, 0.3533], ["O", 0.0121, 0.3654, 0.3715], ["Al", 0.0544, 0.5057, 0.2724], ["O", 0.9384, 0.623, 0.6358], ["O", 0.4318, 0.0271, 0.5872], ["Al", 0.8345, 0.4305, 0.7583], ["O", 0.107, 0.5444, 0.6509], ["O", 0.9915, 0.8453, 0.745], ["O", 0.6308, 0.7873, 0.4649], ["O", 0.0566, 0.9343, 0.5776], ["O", 0.1583, 0.1106, 0.7431], ["Ta", 0.995, 0.8496, 0.5116], ["O", 0.1902, 0.5296, 0.7419], ["Al", 0.1469, 0.1676, 0.5081], ["O", 0.1941, 0.3482, 0.3831], ["O", 0.634, 0.9533, 0.7454], ["Al", 0.3843, 0.6088, 0.5815], ["O", 0.1316, 0.4731, 0.4571], ["O", 0.9012, 0.3601, 0.2868], ["O", 0.0673, 0.6199, 0.3117], ["O", 0.8345, 0.1274, 0.7944], ["Ta", 0.9317, 0.5574, 0.5204], ["Al", 0.039, 0.06, 0.6012], ["O", 0.5924, 0.2103, 0.6462], ["H", 0.6382, 0.9974, 0.235], ["H", 0.0039, 0.5895, 0.2094], ["H", 0.8424, 0.32, 0.2618], ["H", 0.4745, 0.195, 0.2026], ["H", 0.925, 0.0713, 0.9141], ["H", 0.9072, 0.8635, 0.9223], ["H", 0.7993, 0.2423, 0.8057], ["H", 0.8448, 0.3645, 0.8356]]}, "definitions": "The barrier for holes is the channel's valence edge less the insulator's, and that for electrons is the insulator's conduction edge less the channel's. By our own rule, the glass's valence edge passes over one filled level for every 20 anions, which in oxides usually puts it 0.2 to 0.7 eV under the highest, and with nitrogen can put it further. Its conduction edge passes over up to as many empty levels that are spread over fewer than ten atoms.", "run_times": ["r²SCAN and HSE06 on the channel in our DFT code, 2 runs (3 to 12 atoms): 17 to 235 s each on 16 vCPUs (AMD EPYC, Intel Xeon).", "melt, quench and vibrations of the glass with PET-MAD, 6 runs (112 atoms): 2,034 to 2,178 s each on 4 vCPUs (AMD EPYC).", "r²SCAN relaxation of the glass in our DFT code, 6 runs (112 atoms): 104 to 454 s each on 16 vCPUs (AMD EPYC, Intel Xeon).", "levels of the glass in our DFT code, once with HSE06 and twice with dielectric-dependent PBE0, 6 runs (112 atoms): 170 to 621 s each on 16 vCPUs (AMD EPYC, Intel Xeon).", "melt and quench of the film with PET-MAD, 16 runs (163 atoms): 2,739 to 3,248 s each on 4 vCPUs (AMD EPYC).", "relaxation of the sheet on the film with PET-MAD and D3, 16 runs (199 atoms): 315 to 907 s each on 4 vCPUs (AMD EPYC, Intel Xeon).", "r²SCAN+rVV10 relaxation of the stack in our DFT code, 16 runs (199 atoms): 102 to 354 s each on 16 vCPUs (AMD EPYC, Intel Xeon)."]}